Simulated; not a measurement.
{"formula": "TiPdAuIn", "space_group": "F-43m", "property": "relaxed structure and formation energy", "method": {"name": "r²SCAN", "program": "our DFT code", "known_error": "On alloys and other crystals with few anions or none in our tests, it missed measured formation enthalpies by 0.05 eV per atom and volumes by 1.5% on average. Its competing phases and elements may have used any of our builds. Put on one zero, their energies agreed within 0.13 meV per atom in nine of ten, but about one magnetic run in fifty ended in another state."}, "notes": ["A learned potential took the relaxation's first steps, and DFT finished it. No distortion of lower symmetry was looked for, except any that an order of spins or orbitals brings, so the crystal may be unstable against one.", "The values with spin–orbit coupling rest on a further run, with no atom moved. All the others leave it out. In our tests on six compounds, our DFT code and VASP differed by 0.01 eV per atom on average in the coupling's effect on the formation energy.", "The hull is built from a list of measured and predicted phases of these elements, in the same method. Most of those were relaxed by a learned potential and then loosely by DFT, which in a few left the potential's cell as it was.", "In our tests the cohesive energies of 22 transition metals missed by 0.4 eV per atom on average, and a compound carries its elements' errors in proportion.", "The states at the Fermi level are averaged over about 0.1 eV.", "Our list of phases has no other structure of this formula, so none was compared."], "structure": {"cell": {"a": 6.501}, "sites": [["Ti", "4a", 0, 0, 0], ["Pd", "4c", 0.25, 0.25, 0.25], ["Au", "4d", 0.75, 0.75, 0.75], ["In", "4b", 0.5, 0.5, 0.5]], "relaxed_in": "r²SCAN", "before_relaxation": {"source": "a calculated one from the Alexandria database", "space_group": "F-43m", "cell": {"a": 6.553}, "sites": [["Ti", "4a", 0, 0, 0], ["Pd", "4c", 0.25, 0.25, 0.25], ["Au", "4d", 0.75, 0.75, 0.75], ["In", "4b", 0.5, 0.5, 0.5]]}}, "values": {"formation_energy_eV_per_atom": -0.485, "energy_above_hull_meV_per_atom": 63, "cohesive_energy_eV_per_atom": 4.14, "band_gap_eV": 0.0, "states_at_fermi_level_per_eV_per_atom": 0.56, "unenhanced_sommerfeld_coefficient_mJ_per_K2_per_mol_of_atoms": 1.32, "density_g_per_cm3": 11.26, "volume_Å3_per_atom": 17.18, "magnetic_order": "none", "formation_energy_with_spin_orbit_eV_per_atom": -0.499, "band_gap_with_spin_orbit_eV": 0.0, "states_at_fermi_level_with_spin_orbit_per_eV_per_atom": 0.57, "dimensions_of_bonding": 3, "is_polar": false, "nearest_neighbours_Å": {"Pd–In": 2.82, "Ti–Au": 2.82}, "neighbours": {"Ti": "4 Au at 2.82 Å, 4 Pd at 2.82 Å and 6 In at 3.25 Å", "Pd": "4 In at 2.82 Å, 4 Ti at 2.82 Å and 6 Au at 3.25 Å", "Au": "4 Ti at 2.82 Å, 4 In at 2.82 Å and 6 Pd at 3.25 Å", "In": "4 Pd at 2.82 Å, 4 Au at 2.82 Å and 6 Ti at 3.25 Å"}, "lowest_mixture_of_other_formulas": [{"formula": "Pd2In3", "space_group": "P-3m1", "share_of_atoms": 0.417, "formation_energy_eV_per_atom": -0.556, "structure_is_from": "the Materials Project"}, {"formula": "TiAu", "space_group": "Pmma", "share_of_atoms": 0.333, "formation_energy_eV_per_atom": -0.478, "structure_is_from": "the Materials Project"}, {"formula": "TiPdAu", "space_group": "I4mm", "share_of_atoms": 0.25, "formation_energy_eV_per_atom": -0.63, "structure_is_from": "Alexandria"}], "energy_above_that_mixture_meV_per_atom": 63}, "notes_on_the_results": {"notes": ["The formation energy is relative to ω-Ti (lower in r²SCAN than its usual form), fcc Pd (ferromagnetic in r²SCAN, unlike the real metal; the moments lower that metal by about 10 meV per Pd atom), fcc Au and tetragonal In.", "No lower state came from starting with parallel or opposed spins."]}, "run_times": {"relaxation_and_ground_state": ["The learned potential PET-MAD, first guess at the structure, which DFT may not use (4 atoms): 12 s on 4 vCPUs (AMD EPYC).", "Our DFT code, r²SCAN single point, 7 runs: from 4 s (4 atoms, 8×8×8 k-mesh, light settings) to 26 s (8 atoms, 256 k-points, spin-polarised, light settings) on 4 vCPUs (AMD EPYC), summing to 85 s.", "Our DFT code, r²SCAN relaxation, 2 runs (4 atoms): 8 s (8×8×8 k-mesh, 4 steps) and 14 s (15×15×15 k-mesh, 3 steps) on 4 vCPUs (AMD EPYC).", "Our DFT code, r²SCAN single point with band energies (4 atoms, 9×9×9 k-mesh, bands at 108 k-points): 11 s on 4 vCPUs (AMD EPYC).", "Our DFT code, r²SCAN single point with density of states (4 atoms, 2,000 k-points): 13 s on 4 vCPUs (AMD EPYC).", "Our DFT code, r²SCAN+SOC single point with density of states (4 atoms, 2,000 k-points): 9 s on 16 vCPUs (AMD EPYC).", "Together these used 12 vCPU-minutes."]}}